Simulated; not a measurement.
{"series": "Sn adatoms at steps of Co", "what_changes": "the step", "about": "These values are gathered from the members' own records, and the series may have further members that aren't given here. A pair of members is compared in the methods that have both. The methods disagree on it if two put it in opposite orders, each by more than any stated margin, and it's otherwise too close to tell if one is within that margin. Signs are counted likewise. A percentage is null where the mean size is within the margin. Agreement between methods doesn't show that they're right.", "quantities": [{"quantity": "barrier for hopping along the step's foot, in eV", "methods_and_checks": ["Plane-wave PAW in the DFT code. Sites and paths were searched on a learned potential that was corrected to each member's first method, and were converged in every semilocal one, while any hybrid's values are single points. The steps lie only four to six rows apart, and wider terraces weren't tried. That, the slab's thinness and its k-mesh can each move a small value by a large part of itself. A barrier for hopping is the highest saddle on the lowest route that was found from the adatom's lowest site to a copy of it, less that site's energy. Against 5 measured barriers along steps, r²SCAN+rVV10's median error is 35% (0.27 eV), and against 10 measured Ehrlich–Schwoebel barriers it is 0.15 eV (120% of their mean size), with 0.68 eV the worst. PBEsol's are 39% and 136%, and RPBE's 30% and 98%. Always guessing the median measured value would err by 18% and 0.05 eV (44%), so both miss our marks. It was noticed afterwards that one measured descent probably counts from a trap at the step's brink. Counted so, r²SCAN+rVV10's median error falls to 0.10 eV (85%), which still misses. Real steps have kinks, at which descent can be easier."], "members": [{"member": "a B step (with a triangular microfacet) of Co(0001)", "RPBE": 0.196, "r²SCAN+rVV10": 0.221}, {"member": "a B step (with a triangular microfacet) of fcc Co(111)", "RPBE": 0.204, "r²SCAN+rVV10": 0.295}, {"member": "a close-packed step of fcc Co(100)", "RPBE": 0.206, "r²SCAN+rVV10": 0.236}, {"member": "an A step (with a square microfacet) of Co(0001)", "RPBE": 0.222, "r²SCAN+rVV10": 0.199}, {"member": "an A step (with a square microfacet) of fcc Co(111)", "RPBE": 0.194, "r²SCAN+rVV10": 0.216}], "agreement": {"margin": 0.02, "r²SCAN+rVV10 against RPBE": {"on_each_member's_sign": {"agree": 5, "disagree": 0}, "on_each_pair's_order": {"agree": 0, "disagree": 1, "too_close_to_tell": 9}, "mean_difference": 0.029, "mean_absolute_difference_as_percent_of_the_mean_size": 18.7, "mean_absolute_difference_in_changes_between_members_as_percent_of_their_mean_size": null}}}, {"quantity": "Ehrlich–Schwoebel barrier, by a hop, in eV", "methods_and_checks": ["Plane-wave PAW in the DFT code. Sites and paths were searched on a learned potential that was corrected to each member's first method, and were converged in every semilocal one, while any hybrid's values are single points. The steps lie only four to six rows apart, and wider terraces weren't tried. That, the slab's thinness and its k-mesh can each move a small value by a large part of itself. An Ehrlich–Schwoebel barrier is the descent's saddle less that of the terrace's hop. Against 5 measured barriers along steps, r²SCAN+rVV10's median error is 35% (0.27 eV), and against 10 measured Ehrlich–Schwoebel barriers it is 0.15 eV (120% of their mean size), with 0.68 eV the worst. PBEsol's are 39% and 136%, and RPBE's 30% and 98%. Always guessing the median measured value would err by 18% and 0.05 eV (44%), so both miss our marks. It was noticed afterwards that one measured descent probably counts from a trap at the step's brink. Counted so, r²SCAN+rVV10's median error falls to 0.10 eV (85%), which still misses. Real steps have kinks, at which descent can be easier."], "members": [{"member": "a B step (with a triangular microfacet) of Co(0001)", "RPBE": 0.528, "r²SCAN+rVV10": 0.559}, {"member": "a B step (with a triangular microfacet) of fcc Co(111)", "RPBE": 0.49, "r²SCAN+rVV10": 0.697}, {"member": "a close-packed step of fcc Co(100)", "RPBE": 0.309, "r²SCAN+rVV10": 0.257}, {"member": "an A step (with a square microfacet) of Co(0001)", "RPBE": 0.452, "r²SCAN+rVV10": 0.558}, {"member": "an A step (with a square microfacet) of fcc Co(111)", "RPBE": 0.446}]}, {"quantity": "Ehrlich–Schwoebel barrier, by exchange, in eV", "methods_and_checks": ["Plane-wave PAW in the DFT code. Sites and paths were searched on a learned potential that was corrected to each member's first method, and were converged in every semilocal one, while any hybrid's values are single points. The steps lie only four to six rows apart, and wider terraces weren't tried. That, the slab's thinness and its k-mesh can each move a small value by a large part of itself. An Ehrlich–Schwoebel barrier is the descent's saddle less that of the terrace's hop. Against 5 measured barriers along steps, r²SCAN+rVV10's median error is 35% (0.27 eV), and against 10 measured Ehrlich–Schwoebel barriers it is 0.15 eV (120% of their mean size), with 0.68 eV the worst. PBEsol's are 39% and 136%, and RPBE's 30% and 98%. Always guessing the median measured value would err by 18% and 0.05 eV (44%), so both miss our marks. It was noticed afterwards that one measured descent probably counts from a trap at the step's brink. Counted so, r²SCAN+rVV10's median error falls to 0.10 eV (85%), which still misses. Real steps have kinks, at which descent can be easier."], "members": [{"member": "a B step (with a triangular microfacet) of Co(0001)", "RPBE": 0.388, "r²SCAN+rVV10": 0.123}, {"member": "a B step (with a triangular microfacet) of fcc Co(111)", "RPBE": 0.347, "r²SCAN+rVV10": 0.363}, {"member": "a close-packed step of fcc Co(100)", "RPBE": 0.538, "r²SCAN+rVV10": 0.405}, {"member": "an A step (with a square microfacet) of Co(0001)", "RPBE": 0.517, "r²SCAN+rVV10": 0.333}, {"member": "an A step (with a square microfacet) of fcc Co(111)", "RPBE": 0.478}]}, {"quantity": "energy at the step's foot, from the terrace, in eV", "methods_and_checks": ["Plane-wave PAW in the DFT code. Sites and paths were searched on a learned potential that was corrected to each member's first method, and were converged in every semilocal one, while any hybrid's values are single points. The steps lie only four to six rows apart, and wider terraces weren't tried. That, the slab's thinness and its k-mesh can each move a small value by a large part of itself. It is negative where the step's foot binds the adatom more strongly than the terrace does. It wasn't checked against measurements."], "members": [{"member": "a B step (with a triangular microfacet) of Co(0001)", "RPBE": -0.424, "r²SCAN+rVV10": -0.568}, {"member": "a B step (with a triangular microfacet) of fcc Co(111)", "RPBE": -0.445, "r²SCAN+rVV10": -0.511}, {"member": "a close-packed step of fcc Co(100)", "RPBE": -0.372, "r²SCAN+rVV10": -0.652}, {"member": "an A step (with a square microfacet) of Co(0001)", "RPBE": -0.606, "r²SCAN+rVV10": -0.673}, {"member": "an A step (with a square microfacet) of fcc Co(111)", "RPBE": -0.573}]}, {"quantity": "adsorption energy at the step's foot, in eV", "methods_and_checks": ["Plane-wave PAW in the DFT code. Sites and paths were searched on a learned potential that was corrected to each member's first method, and were converged in every semilocal one, while any hybrid's values are single points. The steps lie only four to six rows apart, and wider terraces weren't tried. That, the slab's thinness and its k-mesh can each move a small value by a large part of itself. An adsorption energy is from the clean slab and the free atom, and is negative where the atom binds. Against 26 measured adsorption energies of metal atoms, nearly all on metals, r²SCAN+rVV10's median error is 26% (0.53 eV; always guessing the measured median gives 15%), and it binds too strongly in 21. That misses our mark of 10%."], "members": [{"member": "a B step (with a triangular microfacet) of Co(0001)", "RPBE": -3.885, "r²SCAN+rVV10": -4.726}, {"member": "a B step (with a triangular microfacet) of fcc Co(111)", "RPBE": -3.9, "r²SCAN+rVV10": -4.811}, {"member": "a close-packed step of fcc Co(100)", "RPBE": -4.058, "r²SCAN+rVV10": -4.889}, {"member": "an A step (with a square microfacet) of Co(0001)", "RPBE": -4.039, "r²SCAN+rVV10": -4.802}, {"member": "an A step (with a square microfacet) of fcc Co(111)", "RPBE": -4.061, "r²SCAN+rVV10": -4.787}], "agreement": {"margin": 0.02, "r²SCAN+rVV10 against RPBE": {"on_each_member's_sign": {"agree": 5, "disagree": 0}, "on_each_pair's_order": {"agree": 4, "disagree": 1, "too_close_to_tell": 5}, "mean_difference": -0.814, "mean_absolute_difference_as_percent_of_the_mean_size": 20.4, "mean_absolute_difference_in_changes_between_members_as_percent_of_their_mean_size": 87.8}}}]}